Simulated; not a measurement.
{"fragment": "Co(acac)2", "formula": "CoC10H14O4", "covered_by": "acac*, 4 in the cell, or 2.7 a nm²", "abbreviations": {"acac": "acetylacetonate, C5H7O2"}, "face": "CoSi₂(111)", "about": "Part of a network of reactions for the thermal atomic layer deposition of CoSi2 on itself. The slab was cut from the crystal at rev-vdW-DF2's lattice (a = 5.349 Å), and is 10.7 Å thick, with its lowest 50% of atoms held and Si outermost. In rev-vdW-DF2 it had the lowest surface energy of 18 endings of 9 low-index faces that aren't polar, each in its smallest cell, at chemical potentials midway between those of the film's equilibria with its two neighbouring solids. In rev-vdW-DF2's tests of this slab with Cl, CO and an adatom, a finer k-mesh than the energies' moved an energy of adsorption by up to 0.02 eV (1.6%), a wider cell (where the site was the same) by 0.01 eV (1.2%), and more held layers by 0.09 eV (7.5%), where the percentages are of those energies' mean size.", "method": "Plane-wave PAW DFT in our DFT code. rev-vdW-DF2 made the structures and vibrations, from starts that learned potentials proposed, and r²SCAN+rVV10, optB88-vdW and RPBE are single points on those structures. optB88-vdW is close kin to rev-vdW-DF2, so their agreement shows little. RPBE has no dispersion, so it binds large fragments too weakly, to the slab and to each other. A star marks what is adsorbed. Energies are electronic, with no zero-point energy unless they say so. PET-MAD ran with D3 dispersion. The slab is Co48Si96, with its lowest 72 atoms held, in a cell of 1.49 nm² by 32.5 Å, with a dipole correction. Its k-mesh is 2×2 shifted for structures and 3×3 shifted for energies, which are extrapolated from a Gaussian smearing of 0.2 eV. Each energy had a search for lower electronic states. rev-vdW-DF2's also tested for a magnet, and the other methods have spin only where it found one. In a bond or a structure the slab's atoms are marked (s) and the layer's (l), and z is from the slab's highest atom under the layer alone. Atoms count as bonded within 1.22 times the sum of their covalent radii plus 0.1 Å, and hollows of different stacking aren't told apart. Wavenumbers are with the slab held still, so by the reduced mass the stretch of a bond to one of its atoms is too low, by up to about half where that atom is much the lighter. The layer is held still too, so the stretch of a heavy atom's bond to one of its light atoms can be several times too low. The layer's copies are spectators, and whatever the equation names is added to them. Every structure has that same count, which stay whole on the slab but are arranged anew, and its energy is taken against the layer alone, as its own search arranged it, which needn't be the lowest way. What is added can squeeze the spectators into the rest of a small cell, which can cost more than on a wide face at this coverage. Only a metal atom that is added, bare or in a complex, may bond to spectators, and not if one of its ligands is their like. Any other bond to one counts as another species, and so as another step. Whether such a layer would form, or last at a process's temperature, isn't tested here.", "the_layer_alone_in_rev-vdW-DF2": {"copies_by_their_bonds": {"O to 1 Si (×2)": 4}}, "known_errors": ["Against 9 binding energies of H, O and small molecules on Ru, Rh and Ir, derived from measurements, the mean absolute error was 0.33 eV (29% of the mean size) in rev-vdW-DF2, 0.49 (43%) in r²SCAN+rVV10, 0.33 (29%) in optB88-vdW and 0.29 (25%) in RPBE. In rev-vdW-DF2, all of them were too strong. RPBE's error is mostly that of NH₃ and two alkanes, which it binds too weakly or not at all. In rev-vdW-DF2, 7 differences between them of over 0.2 eV (0.61 on average) were 25% off, and 100% had the right sign. So rev-vdW-DF2 missed our pass mark (0.2 eV and 25%, with differences under 50% off and 85% right in sign). Trends between faces are barely tested. No measured case had a halogen, a precursor or a large ligand, or was on Mo or a compound.", "In all 26 whole reactions that were checked against tabulated enthalpies (of metal halides, carbonyls and RuO₄), all four methods put the way from the gaseous precursor to the film too far uphill, by a mean 1.6 to 1.9 eV a molecule (47% to 57% of the mean size). Their spread doesn't show this error, and how it's shared among the steps is unknown.", "That check is of clean faces. Among spectators only two values were checked, water's binding among O on Ru and CO's barrier to burning among O on Rh (with 0.44 of a layer, against the measured 0.5), and the mean absolute error was 0.18 eV (20% of the mean size) in rev-vdW-DF2, 0.33 (37%) in r²SCAN+rVV10, 0.18 (21%) in optB88-vdW and 0.27 (30%) in RPBE. These are too few for a pass.", "A lower arrangement may exist. A fragment that is no step's reactant has seldom had such a start.", "Of 161 random states and tops on covered faces, a search twice as long from another seed found one lower by over 0.1 eV for 29 (18%), by 1.12 eV at most, and only a higher one for 25. It found one for 1 of the 2 that had none.", "In 14 random cases with no spin in the narrower cells, VASP's r²SCAN+rVV10 gave the saddles' heights over their two ends within 0.008 eV of this program's on average (1.0% of their mean size), and 0.04 eV at worst."], "search": "The learned potential PET-MAD relaxed 56 starts, and then 64 changes to the lowest. The starts brought the free molecule down onto the layer or into a hole in it, or took its poses from the clean face, so a lower form may lie behind a barrier. Some were set aside, as it bonded to a spectator (4 starts); two spectators came within bonding distance (2 starts); a spectator broke up (1 start). Another learned potential relaxed the lowest again. DFT relaxed 5 of the proposed structures.", "reaction": "Co(acac)2(g) → Co(acac)2*", "its_energy_eV": {"covered": {"rev-vdW-DF2": -0.92, "r²SCAN+rVV10": -0.68, "optB88-vdW": -1.24, "RPBE": 0.24, "range": "1.48 eV, 192% of their mean size (0.56 eV without RPBE)", "signs": "differ, but only by RPBE's"}, "clean": {"rev-vdW-DF2": -1.98, "r²SCAN+rVV10": -2.17, "optB88-vdW": -1.99, "RPBE": 0.68}}, "rise_from_the_clean_face_eV": {"rev-vdW-DF2": 1.06, "r²SCAN+rVV10": 1.49, "optB88-vdW": 0.75, "RPBE": -0.44, "range": "1.93 eV, 206% of their mean size (0.74 eV without RPBE)", "signs": "differ, but only by RPBE's"}, "in_rev-vdW-DF2": {"bonded": "it lies clear of the slab", "bonded_on_the_clean_face": "Co to 1 Si; C to 1 Si (×2); O to 1 Co and 1 Si", "bonds_to_the_slab_Å": "none, and the nearest contact is 5.61 Å", "own_bonds_Å": {"C2–C6": 1.51, "Co1–O7": 1.85, "C6–O7": 1.29, "C6–C8": 1.4, "C8–C10": 1.4, "C10–C11": 1.51, "Co1–O15": 1.84, "C10–O15": 1.29, "C16–C20": 1.51, "Co1–O21": 1.84, "C20–O21": 1.29, "C20–C22": 1.4, "C22–C24": 1.4, "C24–C25": 1.51, "Co1–O29": 1.85, "C24–O29": 1.29}, "bader_charge_e": -0.25, "bader_charges_e": {"Co1": 1.06, "C2": 0.02, "C6": 0.72, "O7": -1.09, "C8": -0.06, "C10": 0.73, "C11": 0.02, "O15": -1.09, "C16": 0.02, "C20": 0.72, "O21": -1.09, "C22": -0.06, "C24": 0.73, "C25": 0.02, "O29": -1.09}, "work_function_eV": {"the_layer_alone": 2.97, "with_it": 3.56}, "moment_of_the_cell_μB": 0.7, "wavenumbers_cm-1": "20 31 34 45 65 67 79 86 103 116 127 136 142 160 169 186 187 195 219 261 266 274 318 348 372 407 447 459 469 525 526 601 644 655 672 682 687 764 770 926 932 935 938 1000 1001 1003 1004 1010 1012 1013 1018 1165 1169 1272 1276 1342 1344 1346 1347 1372 1390 1412 1416 1418 1421 1423 1426 1436 1440 1496 1504 1505 1515 2938 2943 2945 2946 2997 3002 3003 3003 3034 3035 3036 3036 3095 3095", "to_the_nearest_spectators_Å": ["H28–H(l) 2.43", "C20–H(l) 2.78", "C2–H(l) 2.84"], "structure_Å": "Co1 0.00 0.00 6.32; C2 -1.25 -3.94 6.67; H3 -2.21 -4.45 6.49; H4 -0.94 -4.14 7.71; H5 -0.48 -4.35 6.02; C6 -1.36 -2.45 6.48; O7 -0.24 -1.83 6.35; C8 -2.62 -1.82 6.51; H9 -3.51 -2.44 6.62; C10 -2.77 -0.43 6.45; C11 -4.14 0.20 6.48; H12 -4.34 0.70 5.51; H13 -4.16 0.99 7.25; H14 -4.93 -0.53 6.67; O15 -1.80 0.41 6.36; C16 1.22 3.94 6.75; H17 0.78 4.15 7.74; H18 0.53 4.35 6.00; H19 2.19 4.45 6.68; C20 1.35 2.45 6.57; O21 0.23 1.83 6.41; C22 2.60 1.83 6.59; H23 3.49 2.45 6.73; C24 2.77 0.45 6.43; C25 4.15 -0.16 6.40; H26 4.21 -0.99 7.11; H27 4.93 0.58 6.63; H28 4.35 -0.57 5.40; O29 1.80 -0.39 6.29; H(l) 6.08 -0.58 3.70; H(l) 1.68 1.68 3.92; H(l) -1.64 -3.83 3.86"}, "notes": ["Each method takes the free molecule at its own lowest spin, with 1 unpaired electron in rev-vdW-DF2, but 3 in r²SCAN+rVV10. On the surface they all began from rev-vdW-DF2's spin, so one that favours another may bind it too weakly, by up to several tenths of an eV.", "Co(acac)2* is bound differently on the clean face (Co to 1 Si; C to 1 Si (×2); O to 1 Co and 1 Si), so the two faces' values are of unlike states."], "doubts": ["Some of these results are doubtful; see the notes after them."], "notes_on_the_results": {"doubts": ["In rev-vdW-DF2 1 of 5 starts of Co(acac)2* didn't stay as they were. The lowest of those became Co(acac)* + acac*, 2.43 eV above the given state, which may be short-lived."]}, "run_times": ["a search for a fragment's layers with the learned potential PET-MAD (270 atoms): 12,859 s on 16 vCPUs (AMD EPYC).", "anneals by molecular dynamics, and relaxations with a learned potential, and not DFT (200 atoms): 107 s on one shared H100.", "relaxations with a learned potential, and not DFT, 2 runs (200 to 229 atoms): 3 to 4 s each on one shared H100.", "rev-vdW-DF2 relaxation of a slab in our DFT code, 4 runs (200 atoms): 401 to 750 s each on 16 vCPUs (AMD EPYC).", "a run of our DFT code that needed more memory (200 atoms): 424 s on 16 vCPUs (AMD EPYC).", "rev-vdW-DF2 single point on a slab in our DFT code, with a search for lower electronic states, 3 runs (200 to 229 atoms): 483 to 745 s each on 32 vCPUs (AMD EPYC, Intel Xeon).", "a search for a fragment's poses with the learned potential PET-MAD (173 atoms): 4,195 s on 16 vCPUs (AMD EPYC).", "a search for a fragment's poses among spectators with the learned potential PET-MAD (229 atoms): 6,867 s on 16 vCPUs (Intel Xeon).", "rev-vdW-DF2 relaxation of a slab in our DFT code, 5 runs (229 atoms): 424 to 989 s each on 32 vCPUs (AMD EPYC, Intel Xeon).", "r²SCAN+rVV10 single point on a slab in our DFT code, with a search for lower electronic states (200 atoms): 508 s on 16 vCPUs (AMD EPYC).", "optB88-vdW single point on a slab in our DFT code, with a search for lower electronic states (200 atoms): 125 s on 16 vCPUs (AMD EPYC).", "RPBE single point on a slab in our DFT code, with a search for lower electronic states (200 atoms): 117 s on 16 vCPUs (AMD EPYC).", "rev-vdW-DF2 single point on a slab in our DFT code, with a search for lower electronic states (200 atoms): 121 s on 16 vCPUs (Intel Xeon).", "rev-vdW-DF2 force constants of an adsorbate by finite differences in our DFT code, 5 runs (229 atoms): 1,172 to 1,983 s each on 32 vCPUs (AMD EPYC, Intel Xeon).", "r²SCAN+rVV10 single point on a slab in our DFT code, with a search for lower electronic states, 2 runs (229 atoms): 640 to 3,783 s each on 32 vCPUs (AMD EPYC, Intel Xeon).", "optB88-vdW single point on a slab in our DFT code, with a search for lower electronic states, 2 runs (229 atoms): 412 to 463 s each on 32 vCPUs (AMD EPYC).", "RPBE single point on a slab in our DFT code, with a search for lower electronic states, 2 runs (229 atoms): 374 to 452 s each on 32 vCPUs (AMD EPYC).", "rev-vdW-DF2 relaxation with a molecule's height held in our DFT code, with the learned potential PET-MAD choosing the steps, 2 runs (229 atoms): 674 to 949 s each on 32 vCPUs (AMD EPYC)."]}